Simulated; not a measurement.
{"formula": "Ti5Si", "space_group": "R32", "property": "dilute substitutional solute", "of": {"solute": "Ga"}, "method": {"name": "r²SCAN supercell, relaxed in a fixed cell and corrected for its strain", "program": "dft", "known_error": "In pure non-magnetic metals, plain r²SCAN missed 22 measured heats of solution by 0.13 eV on average and up to 0.5, 32 changes of volume by 0.6 Å³ and up to 3.8, with transition metals' the worst, and 18 bindings with a vacancy by 0.07 eV and up to 0.2, and all three heats at saturation were 0.3 to 0.7 eV too high; no compound was checked."}, "notes": ["One atom of Ga took the place of one of Si or Ti in a supercell of 48 atoms that repeats every 10.1 Å, and the atoms were relaxed in the fixed cell. Each of three unlike sites was calculated.", "An element's sites are numbered in the order in which the structure lists them."], "values": {"replaces": "Si", "heat_of_solution_from_its_element_eV": -1.57, "chemical_potential_of_the_replaced_atom_for_that_heat_from_its_element_eV": -2.14, "heat_of_solution_at_saturation_eV": -0.18, "change_of_volume_Å3_per_solute_atom": 3.1}, "structure": {"cell": {"a": 5.033, "c": 13.266}, "sites": [["Ti", "6c", 0, 0, 0.1511], ["Ti", "9d", 0.6038, 0, 0], ["Si", "3b", 0, 0, 0.5]], "relaxed_in": "r²SCAN", "starting_structure": "a calculated one from the Materials Project"}, "ground_state": {"method": "r²SCAN", "program": "dft", "energy_above_hull_meV_per_atom": 53, "magnetic_order": "none"}, "notes_on_the_results": {"notes": ["Its heat of solution on Si is −1.57 eV, counted from α-Ga (space group Cmce), so dissolving it gives off heat. By these energies the host lies above a mixture of other phases, and so can't grow in equilibrium. The conditions that those would set stand in for its growth, with a chemical potential, counted from the element at 0 K, of −2.14 eV for Si. The heat would be −0.24 eV on Ti1 and −0.23 eV on Ti2. At saturation the heat on Si is −0.18 eV, with chemical potentials, counted from the elements at 0 K, of −1.38 eV for Ga and −2.14 eV for Si, in equilibrium with elemental Ti, solid Ti₂Si (structure by analogy) and solid Ti₃Ga from the Materials Project. That heat depends on how stable solid Ti₂Si really is, for which only a predicted structure was used. With little or no cost even then, it may dissolve far beyond the dilute limit, or form a compound that isn't listed. The host lies 53 meV per atom above its competing phases of other formulas, and is taken as level with them for the chemical potentials, which is a convention: setting them by the host and some of those phases could move a heat by many times that much.", "With the Ga on Si, relaxing moves the nearest atoms: 12 Ti by 0.03 Å outwards. The Ga stays on the site, and as nearest neighbours has 12 Ti at 2.72 to 2.94 Å. By the cell's stress and the host's bulk modulus, each atom of Ga would swell the crystal by 3.1 Å³, or 19% of a mean atom's volume. This state has no moments, and no run started with one on the solute.", "On Ti1 the Ga would change the volume by −1.1 Å³, and has 9 Ti at 2.74 to 2.92 Å and 3 Si at 3.06 Å. On Ti2 it would change the volume by −2.0 Å³, and has 8 Ti at 2.63 to 2.82 Å and 2 Si at 2.78 Å.", "No site between the atoms was calculated. Each cell was relaxed again after the Ga had been pushed 0.3 Å off its place, so that no symmetry could hold it. That gained no more than 0.02 eV. A lower form may still have been missed. Zero-point motion and the entropy of vibrations are left out."]}, "run_times": {"this_property": ["Choice of a supercell: 3 s on 16 vCPUs (AMD EPYC).", "r²SCAN single point, 3 runs (6 atoms, 12×12×12 k-mesh): 28 to 46 s each on 4 vCPUs (Intel Xeon), summing to 1.7 min.", "r²SCAN single point, 6 runs (48 atoms): from 25 s (25 k-points, spin-polarised) to 4.2 min (6×6×6 k-mesh) on 16 vCPUs, summing to 13 min.", "r²SCAN relaxation in a fixed cell, 9 runs (48 atoms, 25 k-points): from 23 s (4 steps) to 1.7 min (5 steps) on 16 vCPUs, summing to 9.2 min.", "Together these used 6.0 vCPU-hours.", "Its runs, timed or not, include those on the perfect crystal, but not any shared ones behind its elements' energies and its competing phases."]}}